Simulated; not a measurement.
{"formula": "Ca4RhP", "space_group": "P4/mmm", "property": "relaxed structure and formation energy", "method": {"name": "r²SCAN", "program": "dft", "known_error": "On alloys and other crystals with few anions or none in our tests, it missed measured formation enthalpies by 0.05 eV per atom and volumes by 1.5% on average. Its competing phases and elements may have used any of our builds. Put on one zero, their energies agreed within 0.13 meV per atom in nine of ten, but about one magnetic run in fifty ended in another state."}, "notes": ["A learned potential took the relaxation's first steps, and DFT finished it. No distortion of lower symmetry was looked for, except any that an order of spins or orbitals brings, so the crystal may be unstable against one.", "The hull is built from a list of measured and predicted phases of these elements, in the same method. Most of those were relaxed by a learned potential and then loosely by DFT, which in a few left the potential's cell as it was.", "In our tests the cohesive energies of 22 transition metals missed by 0.4 eV per atom on average, and a compound carries its elements' errors in proportion.", "The states at the Fermi level are averaged over about 0.1 eV.", "The formation energy is relative to fcc Ca, fcc Rh and black P (measured enthalpies usually start from red P or else from white P, which lies higher).", "Our list of phases has no other structure of this formula, so none was compared."], "caution": "Some of these results are doubtful; see the notes after them.", "values": {"formation_energy_eV_per_atom": -0.67, "energy_above_hull_meV_per_atom": 81, "cohesive_energy_eV_per_atom": 3.53, "band_gap_eV": 0.0, "states_at_fermi_level_per_eV_per_atom": 0.63, "unenhanced_sommerfeld_coefficient_mJ_per_K2_per_mol_of_atoms": 1.48, "density_g_per_cm3": 2.99, "volume_Å3_per_atom": 27.26, "magnetic_order": "ferromagnetic", "kind_of_order_is_decided_in_this_method": false, "net_moment_μB_per_formula_unit": 0.47, "dimensions_of_bonding": 3, "is_polar": false, "nearest_neighbours_Å": {"Ca–Rh": 2.96, "Ca–P": 3.01}, "neighbours": {"Ca": "2 Rh at 2.96 Å, 2 P at 3.01 Å and 6 Ca (1 at 3.40, 4 at 3.43 and 1 at 3.56 Å)", "Rh": "8 Ca at 2.96 Å [cube]", "P": "8 Ca at 3.01 Å [PCa₈ cube]"}, "lowest_mixture_of_other_formulas": [{"formula": "Ca5Rh2", "space_group": "C2/c", "share_of_atoms": 0.583, "formation_energy_eV_per_atom": -0.333, "structure_is_from": "Alexandria"}, {"formula": "Ca3P2", "space_group": "C2/m", "share_of_atoms": 0.417, "formation_energy_eV_per_atom": -1.334, "structure_is_from": "OQMD"}], "energy_above_that_mixture_meV_per_atom": 81}, "structure": {"cell": {"a": 4.848, "c": 6.959}, "sites": [["Ca", "4i", 0, 0.5, 0.2442], ["Rh", "1a", 0, 0, 0], ["P", "1d", 0.5, 0.5, 0.5]], "relaxed_in": "r²SCAN", "before_relaxation": {"source": "a calculated one from the Open Quantum Materials Database", "space_group": "P4/mmm", "cell": {"a": 4.878, "c": 6.987}, "sites": [["Ca", "4i", 0, 0.5, 0.2453], ["Rh", "1a", 0, 0, 0], ["P", "1d", 0.5, 0.5, 0.5]]}}, "notes_on_the_results": {"notes": ["The magnetic order is undecided, since no order with opposed spins was tried. DFT often gives a metal weak moments that the real one lacks, so this one's may not be real."]}, "run_times": {"relaxation_and_ground_state": ["The learned potential PET-MAD, first guess at the structure, which DFT may not use (6 atoms): 13 s on 4 vCPUs (AMD EPYC).", "r²SCAN single point, 6 runs (6 atoms): from 6 s (192 k-points, light settings) to 21 s (500 k-points, spin-polarised) on 4 vCPUs, summing to 78 s.", "r²SCAN relaxation (6 atoms, 256 k-points, spin-polarised, 5 steps): 32 s on 16 vCPUs (Intel Xeon).", "r²SCAN relaxation (6 atoms, 256 k-points, 4 steps): 10 s on 4 vCPUs (AMD EPYC).", "r²SCAN single point with band energies (6 atoms, 500 k-points, bands at 149 k-points, spin-polarised): 12 s on 16 vCPUs (AMD EPYC).", "Together these used 18 vCPU-minutes."]}}